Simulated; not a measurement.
{"material": "amorphous Nb₀.₈Si₀.₂O₂.₄ on GaP", "family": "amorphous insulators on silicon, germanium and other cubic channels", "design": {"channel": "GaP", "host": "Nb", "guest": "Si", "share": 0.2, "nitrogen": 0}, "what": "one periodic stack of amorphous Nb₀.₈Si₀.₂O₂.₄ and GaP(001), with two interfaces", "formula": "Ga48Nb28O96P40Si7", "method": "A stack is periodic, with two abrupt interfaces on GaP(001), and has no native oxide, interlayer, hydrogen or fixed charge. Both of the channel's faces end in Ga. The insulator has just enough extra anions to take the electrons of the faces' cut bonds. The insulator was melted and quenched between the faces by the learned potential PET-MAD, with every mass set to 25 u, under restraints that keep the channel whole, its back bonds free of anions, the anions apart and the film unpolarised. Then r²SCAN relaxed it for up to about eight steps at one k-point, with the channel's inner planes held, and lined up the two sides by the potentials at their atoms. The insulator's edges are medians over 6 cells of the glass alone, which PET-MAD quenched and r²SCAN relaxed. They are from PBE0 with 1/ε∞ of exact exchange, in one snapshot of PET-MAD's zero-point and 300 K vibrations. The channel's edges are HSE06's at r²SCAN's lattice, with the valence edge raised as spin–orbit coupling raises r²SCAN's. The code is our DFT code, but for the channel's lattice and spin–orbit shift and the glass's ε∞, which are VASP's.", "check_against_measurements": {"summary": "This method failed its check, against internal photoemission from one group on 12 channels and photoemission from seven groups on silicon. Between channels, a change in the insulator's conduction edge over the channel's valence edge was 0.68 eV off (root mean square), where 0.5 was allowed and predicting no change gives 0.70. A change of insulator was 0.69 eV off for electrons, against 0.64, and 0.87 for holes, against 0.92. Without silica, both were about twice as far off as predicting no change. Against internal photoemission, the conduction edges of insulators other than silica lay 0.5 eV too low on silicon, on average, and 0.5 eV too high on germanium. Barriers for holes were 0.7 eV too high on average, and Al₂O₃'s and HfO₂'s on silicon 0.9 to 2.3 eV too high. Nine of the alloy channels weren't compared, SiGe among them. The channel's gap, which the barrier for electrons subtracts, is unchecked, as are the density, the permittivity and the bonds.", "properties": {}}, "caveats": ["The potential feels no long-range field, and it sets where the ions near the interface end up, and so the interface's dipole. Melting eight pairs again in r²SCAN moved their mean barriers by up to 0.7 eV, and the standard errors leave that out.", "A stack has a gap if r²SCAN gives it over 0.3 eV at its one k-point. The others are averaged in, and the mean is unsound if they are the majority.", "By our own rule, a cell is partly crystallised if its cations' strongest Bragg peak is over half a perfect crystal's. Glassy ones have 0.15 to 0.4 of it, and some lie between.", "The hybrid's gaps of these glasses can miss those of real films by about 2 eV either way. Silica's is 9.9 eV against a measured 8.9 (Afanas'ev and Stesmans, 2000)."], "this_stack": {"electron_barrier_ev": -1.154, "hole_barrier_ev": 4.612, "r2scan_gap_at_one_k_point_ev": 0.297}, "mean_of_all_stacks": {"electron_barrier_ev": 0.018, "hole_barrier_ev": 3.44, "percent_with_a_gap": 90.0}, "partly_crystallised": false, "strongest_bragg_peak_of_the_cations": 0.295, "mean_atom_of_the_channel_faces": {"bonds_to_insulator_anions": 2.0, "bonds_to_insulator_cations": 0.0, "bonds_along_the_face": 0.0, "share_with_under_four_bonds": 0.0}, "largest_force_left_ev_angstrom": 0.658, "quench_ps": 13.8, "structure_from_learned_potential": {"lattice_angstrom": [[10.9, 0.0, 0.0], [0.0, 10.9, 0.0], [0.0, 0.0, 36.315]], "sites_fractional": [["Ga", 0.0111, 0.0215, 0.3757], ["Ga", 0.2196, 0.2273, 0.3748], ["Ga", 0.0321, 0.5316, 0.3757], ["Ga", 0.2381, 0.7474, 0.3737], ["Ga", 0.4502, 0.9549, 0.3802], ["Ga", 0.7366, 0.2703, 0.373], ["Ga", 0.5153, 0.521, 0.3734], ["Ga", 0.7533, 0.7354, 0.3753], ["P", 0.1218, 0.3765, 0.3381], ["P", 0.3713, 0.1166, 0.3407], ["P", 0.1177, 0.8806, 0.337], ["P", 0.3751, 0.6271, 0.3368], ["P", 0.6182, 0.3842, 0.3338], ["P", 0.8713, 0.1377, 0.34], ["P", 0.6234, 0.8752, 0.3438], ["P", 0.8839, 0.627, 0.336], ["Ga", 0.9982, 0.254, 0.3007], ["Ga", 0.2484, 0.9993, 0.3009], ["Ga", 0.0023, 0.7548, 0.2994], ["Ga", 0.2519, 0.4974, 0.301], ["Ga", 0.4944, 0.2435, 0.3013], ["Ga", 0.7481, 0.0025, 0.3034], ["Ga", 0.5033, 0.7514, 0.3014], ["Ga", 0.7542, 0.5043, 0.2993], ["P", 0.125, 0.125, 0.2626], ["P", 0.375, 0.375, 0.2626], ["P", 0.125, 0.625, 0.2626], ["P", 0.375, 0.875, 0.2626], ["P", 0.625, 0.125, 0.2626], ["P", 0.875, 0.375, 0.2626], ["P", 0.625, 0.625, 0.2626], ["P", 0.875, 0.875, 0.2626], ["Ga", 0.0, 0.0, 0.2251], ["Ga", 0.25, 0.25, 0.2251], ["Ga", 0.0, 0.5, 0.2251], ["Ga", 0.25, 0.75, 0.2251], ["Ga", 0.5, 0.0, 0.2251], ["Ga", 0.75, 0.25, 0.2251], ["Ga", 0.5, 0.5, 0.2251], ["Ga", 0.75, 0.75, 0.2251], ["P", 0.125, 0.375, 0.1876], ["P", 0.375, 0.125, 0.1876], ["P", 0.125, 0.875, 0.1876], ["P", 0.375, 0.625, 0.1876], ["P", 0.625, 0.375, 0.1876], ["P", 0.875, 0.125, 0.1876], ["P", 0.625, 0.875, 0.1876], ["P", 0.875, 0.625, 0.1876], ["Ga", 0.0, 0.25, 0.1501], ["Ga", 0.25, 0.0, 0.1501], ["Ga", 0.0, 0.75, 0.1501], ["Ga", 0.25, 0.5, 0.1501], ["Ga", 0.5, 0.25, 0.1501], ["Ga", 0.75, 0.0, 0.1501], ["Ga", 0.5, 0.75, 0.1501], ["Ga", 0.75, 0.5, 0.1501], ["P", 0.125, 0.125, 0.1126], ["P", 0.375, 0.375, 0.1126], ["P", 0.125, 0.625, 0.1126], ["P", 0.375, 0.875, 0.1126], ["P", 0.625, 0.125, 0.1126], ["P", 0.875, 0.375, 0.1126], ["P", 0.625, 0.625, 0.1126], ["P", 0.875, 0.875, 0.1126], ["Ga", 0.0027, 0.9933, 0.0743], ["Ga", 0.2431, 0.2561, 0.0758], ["Ga", 0.0047, 0.497, 0.0734], ["Ga", 0.2527, 0.746, 0.0737], ["Ga", 0.5007, 0.9969, 0.0767], ["Ga", 0.7527, 0.2486, 0.0758], ["Ga", 0.5036, 0.4971, 0.075], ["Ga", 0.755, 0.7482, 0.0756], ["P", 0.1265, 0.3745, 0.0334], ["P", 0.3694, 0.1238, 0.0441], ["P", 0.1334, 0.8738, 0.0354], ["P", 0.3765, 0.6159, 0.0366], ["P", 0.6339, 0.3734, 0.0384], ["P", 0.8697, 0.1175, 0.0387], ["P", 0.6266, 0.873, 0.0402], ["P", 0.8787, 0.6241, 0.0378], ["Ga", 0.0099, 0.2208, 0.0017], ["Ga", 0.2345, 0.0353, 0.0017], ["Ga", 0.9959, 0.7559, 0.0009], ["Ga", 0.2982, 0.4587, 0.9971], ["Ga", 0.4946, 0.2464, 0.0086], ["Ga", 0.7287, 0.0121, 0.0013], ["Ga", 0.5241, 0.726, 0.0042], ["Ga", 0.7333, 0.5212, 0.0008], ["O", 0.0232, 0.7812, 0.6855], ["O", 0.3976, 0.3399, 0.981], ["Nb", 0.4985, 0.9886, 0.9522], ["O", 0.9513, 0.4052, 0.6185], ["Nb", 0.3657, 0.3138, 0.5131], ["Nb", 0.8746, 0.3551, 0.9272], ["O", 0.5456, 0.0779, 0.8248], ["O", 0.0379, 0.4362, 0.9269], ["O", 0.2389, 0.7419, 0.6605], ["O", 0.4623, 0.2695, 0.7669], ["Nb", 0.7744, 0.5227, 0.4304], ["Nb", 0.5809, 0.6875, 0.8102], ["O", 0.0533, 0.2115, 0.7526], ["Nb", 0.9464, 0.0841, 0.8729], ["O", 0.9385, 0.973, 0.7781], ["O", 0.9126, 0.7634, 0.8272], ["Nb", 0.7917, 0.4548, 0.6048], ["O", 0.932, 0.9736, 0.9137], ["O", 0.4291, 0.685, 0.8328], ["Nb", 0.269, 0.6041, 0.8301], ["O", 0.1336, 0.018, 0.709], ["O", 0.8173, 0.76, 0.5589], ["Si", 0.3763, 0.3848, 0.4374], ["O", 0.6363, 0.8288, 0.844], ["O", 0.2252, 0.5663, 0.8761], ["O", 0.1059, 0.5294, 0.6571], ["O", 0.8691, 0.5027, 0.554], ["O", 0.6171, 0.1651, 0.3917], ["O", 0.6065, 0.8775, 0.7011], ["Nb", 0.9352, 0.1219, 0.5899], ["Nb", 0.942, 0.8349, 0.4485], ["O", 0.8988, 0.2414, 0.9628], ["O", 0.7387, 0.5566, 0.4822], ["O", 0.3887, 0.873, 0.728], ["O", 0.9554, 0.6825, 0.4941], ["O", 0.5775, 0.1079, 0.9856], ["O", 0.5097, 0.2158, 0.5292], ["O", 0.8293, 0.8416, 0.7219], ["Nb", 0.6179, 0.9843, 0.861], ["O", 0.3414, 0.0283, 0.9609], ["O", 0.0625, 0.9874, 0.8437], ["O", 0.7419, 0.3022, 0.8952], ["Nb", 0.596, 0.5227, 0.6774], ["O", 0.7847, 0.6181, 0.6152], ["Nb", 0.4301, 0.4391, 0.7643], ["O", 0.7728, 0.8306, 0.6496], ["O", 0.7318, 0.3613, 0.4182], ["O", 0.803, 0.4651, 0.9579], ["O", 0.2641, 0.5361, 0.9529], ["O", 0.3542, 0.8356, 0.3962], ["O", 0.4604, 0.6556, 0.6872], ["O", 0.713, 0.9698, 0.9497], ["O", 0.2601, 0.3531, 0.624], ["O", 0.9116, 0.945, 0.4101], ["O", 0.0979, 0.8299, 0.4487], ["O", 0.6295, 0.6287, 0.9818], ["Si", 0.8351, 0.8915, 0.9377], ["Nb", 0.1291, 0.5751, 0.926], ["O", 0.3572, 0.4612, 0.8111], ["O", 0.1448, 0.5628, 0.7909], ["O", 0.1145, 0.1179, 0.9807], ["Si", 0.5329, 0.9019, 0.7391], ["O", 0.9324, 0.4957, 0.4174], ["Nb", 0.0981, 0.3601, 0.6419], ["O", 0.7966, 0.217, 0.5984], ["O", 0.9226, 0.9546, 0.6036], ["O", 0.4878, 0.008, 0.4299], ["O", 0.1157, 0.1248, 0.3971], ["O", 0.5616, 0.5458, 0.781], ["O", 0.7928, 0.7805, 0.9089], ["Nb", 0.8709, 0.7833, 0.6086], ["O", 0.089, 0.8215, 0.7599], ["O", 0.0637, 0.1996, 0.6124], ["Nb", 0.3292, 0.7266, 0.7062], ["O", 0.8858, 0.8576, 0.9777], ["O", 0.4575, 0.2677, 0.4586], ["O", 0.4866, 0.8296, 0.9645], ["O", 0.083, 0.2593, 0.6838], ["Nb", 0.4225, 0.3741, 0.6047], ["O", 0.5539, 0.0389, 0.7539], ["Si", 0.2098, 0.5547, 0.7513], ["O", 0.6464, 0.3078, 0.8189], ["Si", 0.7285, 0.7997, 0.6916], ["O", 0.7132, 0.6023, 0.8355], ["O", 0.3188, 0.4323, 0.4763], ["O", 0.0149, 0.6737, 0.888], ["O", 0.9885, 0.2235, 0.8932], ["O", 0.7139, 0.4244, 0.6531], ["O", 0.7017, 0.6524, 0.6937], ["Nb", 0.6826, 0.4198, 0.8596], ["O", 0.4738, 0.4749, 0.4196], ["O", 0.8708, 0.9281, 0.4911], ["O", 0.5081, 0.0007, 0.8997], ["O", 0.7698, 0.0518, 0.8668], ["O", 0.7028, 0.0458, 0.5496], ["O", 0.3452, 0.6303, 0.7552], ["Nb", 0.0494, 0.8499, 0.8119], ["O", 0.2685, 0.4208, 0.7418], ["Nb", 0.8594, 0.6744, 0.8726], ["Si", 0.1012, 0.6814, 0.6599], ["O", 0.1401, 0.6354, 0.3948], ["O", 0.5449, 0.463, 0.8774], ["O", 0.0227, 0.7137, 0.6209], ["O", 0.4871, 0.4955, 0.6356], ["O", 0.283, 0.326, 0.41], ["O", 0.9161, 0.1766, 0.823], ["O", 0.5057, 0.2322, 0.6046], ["O", 0.751, 0.1928, 0.7613], ["O", 0.8384, 0.5061, 0.8829], ["Nb", 0.806, 0.0721, 0.5107], ["O", 0.0626, 0.679, 0.9606], ["O", 0.71, 0.1046, 0.467], ["O", 0.6629, 0.5938, 0.3925], ["O", 0.8253, 0.7158, 0.423], ["O", 0.1875, 0.7681, 0.828], ["O", 0.7572, 0.2542, 0.5219], ["Nb", 0.9108, 0.1414, 0.7746], ["O", 0.5771, 0.8032, 0.7706], ["O", 0.2405, 0.2256, 0.5219], ["O", 0.532, 0.4375, 0.7156], ["O", 0.9538, 0.1165, 0.5388], ["O", 0.1663, 0.6307, 0.7158], ["O", 0.3852, 0.4197, 0.5565], ["Nb", 0.5949, 0.1808, 0.7846], ["Nb", 0.9957, 0.8987, 0.7225], ["Nb", 0.6476, 0.2305, 0.559], ["O", 0.9215, 0.0774, 0.7127], ["Nb", 0.835, 0.628, 0.5217], ["O", 0.6491, 0.4001, 0.5771], ["Si", 0.0574, 0.1452, 0.7116], ["Nb", 0.5717, 0.145, 0.4391]]}, "structure_after_r2scan": {"lattice_angstrom": [[10.9, 0.0, 0.0], [0.0, 10.9, 0.0], [0.0, 0.0, 36.315]], "sites_fractional": [["Ga", 0.0184, 0.0232, 0.3735], ["Ga", 0.2196, 0.2299, 0.3737], ["Ga", 0.0251, 0.5423, 0.3764], ["Ga", 0.2331, 0.7561, 0.3768], ["Ga", 0.4523, 0.9575, 0.3807], ["Ga", 0.7418, 0.2752, 0.3715], ["Ga", 0.5118, 0.5212, 0.3737], ["Ga", 0.7526, 0.7325, 0.3749], ["P", 0.121, 0.3846, 0.3391], ["P", 0.3718, 0.1182, 0.3408], ["P", 0.1223, 0.8823, 0.3356], ["P", 0.3672, 0.6289, 0.3392], ["P", 0.6157, 0.3862, 0.3337], ["P", 0.8736, 0.1384, 0.3398], ["P", 0.6225, 0.8745, 0.3444], ["P", 0.8821, 0.6294, 0.3346], ["Ga", 0.0002, 0.2566, 0.3007], ["Ga", 0.2519, 0.0013, 0.2999], ["Ga", 0.0038, 0.7559, 0.2986], ["Ga", 0.2517, 0.4992, 0.3007], ["Ga", 0.4947, 0.2435, 0.301], ["Ga", 0.7478, 0.0021, 0.3033], ["Ga", 0.5001, 0.7506, 0.3022], ["Ga", 0.7533, 0.504, 0.2987], ["P", 0.125, 0.125, 0.2626], ["P", 0.375, 0.375, 0.2626], ["P", 0.125, 0.625, 0.2626], ["P", 0.375, 0.875, 0.2626], ["P", 0.625, 0.125, 0.2626], ["P", 0.875, 0.375, 0.2626], ["P", 0.625, 0.625, 0.2626], ["P", 0.875, 0.875, 0.2626], ["Ga", 0.0, 0.0, 0.2251], ["Ga", 0.25, 0.25, 0.2251], ["Ga", 0.0, 0.5, 0.2251], ["Ga", 0.25, 0.75, 0.2251], ["Ga", 0.5, 0.0, 0.2251], ["Ga", 0.75, 0.25, 0.2251], ["Ga", 0.5, 0.5, 0.2251], ["Ga", 0.75, 0.75, 0.2251], ["P", 0.125, 0.375, 0.1876], ["P", 0.375, 0.125, 0.1876], ["P", 0.125, 0.875, 0.1876], ["P", 0.375, 0.625, 0.1876], ["P", 0.625, 0.375, 0.1876], ["P", 0.875, 0.125, 0.1876], ["P", 0.625, 0.875, 0.1876], ["P", 0.875, 0.625, 0.1876], ["Ga", 0.0, 0.25, 0.1501], ["Ga", 0.25, 0.0, 0.1501], ["Ga", 0.0, 0.75, 0.1501], ["Ga", 0.25, 0.5, 0.1501], ["Ga", 0.5, 0.25, 0.1501], ["Ga", 0.75, 0.0, 0.1501], ["Ga", 0.5, 0.75, 0.1501], ["Ga", 0.75, 0.5, 0.1501], ["P", 0.125, 0.125, 0.1126], ["P", 0.375, 0.375, 0.1126], ["P", 0.125, 0.625, 0.1126], ["P", 0.375, 0.875, 0.1126], ["P", 0.625, 0.125, 0.1126], ["P", 0.875, 0.375, 0.1126], ["P", 0.625, 0.625, 0.1126], ["P", 0.875, 0.875, 0.1126], ["Ga", 0.0023, 0.9932, 0.0739], ["Ga", 0.2432, 0.2557, 0.0756], ["Ga", 0.0044, 0.497, 0.0734], ["Ga", 0.252, 0.7466, 0.0737], ["Ga", 0.5008, 0.9966, 0.0767], ["Ga", 0.7522, 0.249, 0.0757], ["Ga", 0.5025, 0.4979, 0.0747], ["Ga", 0.756, 0.7475, 0.0755], ["P", 0.1265, 0.3745, 0.0323], ["P", 0.3693, 0.1226, 0.0432], ["P", 0.1337, 0.8742, 0.0341], ["P", 0.3751, 0.6168, 0.0352], ["P", 0.634, 0.374, 0.0374], ["P", 0.8685, 0.1177, 0.0374], ["P", 0.6273, 0.8726, 0.0396], ["P", 0.8791, 0.6234, 0.0365], ["Ga", 0.01, 0.2204, 0.0008], ["Ga", 0.2333, 0.0369, 0.0006], ["Ga", 0.9987, 0.753, 0.9994], ["Ga", 0.2986, 0.4573, 0.996], ["Ga", 0.4932, 0.2473, 0.0081], ["Ga", 0.7248, 0.0136, 0.0005], ["Ga", 0.5255, 0.7265, 0.0035], ["Ga", 0.7315, 0.5229, 0.9998], ["O", 0.0434, 0.7866, 0.6807], ["O", 0.3985, 0.3399, 0.9793], ["Nb", 0.4975, 0.9908, 0.9508], ["O", 0.9689, 0.3984, 0.6116], ["Nb", 0.3897, 0.3009, 0.5099], ["Nb", 0.8744, 0.36, 0.9256], ["O", 0.5442, 0.0839, 0.8218], ["O", 0.0367, 0.4398, 0.9227], ["O", 0.2548, 0.7364, 0.6523], ["O", 0.4749, 0.2722, 0.76], ["Nb", 0.7725, 0.5207, 0.4291], ["Nb", 0.5871, 0.6893, 0.8049], ["O", 0.0604, 0.219, 0.7477], ["Nb", 0.9474, 0.0835, 0.8698], ["O", 0.9565, 0.9752, 0.774], ["O", 0.9194, 0.7614, 0.8234], ["Nb", 0.8136, 0.4619, 0.5979], ["O", 0.9275, 0.9783, 0.9108], ["O", 0.4326, 0.6811, 0.8261], ["Nb", 0.2728, 0.6007, 0.8243], ["O", 0.1476, 0.0219, 0.7072], ["O", 0.8541, 0.7638, 0.5549], ["Si", 0.3804, 0.3845, 0.4363], ["O", 0.632, 0.8334, 0.8387], ["O", 0.2251, 0.5572, 0.8692], ["O", 0.1209, 0.5179, 0.6531], ["O", 0.8891, 0.5107, 0.5499], ["O", 0.6256, 0.1589, 0.3867], ["O", 0.6285, 0.8837, 0.6964], ["Nb", 0.9682, 0.1062, 0.5825], ["Nb", 0.9851, 0.8083, 0.4412], ["O", 0.9018, 0.2461, 0.9603], ["O", 0.7541, 0.5635, 0.4819], ["O", 0.4059, 0.8764, 0.7184], ["O", 0.9917, 0.6628, 0.4873], ["O", 0.5767, 0.1081, 0.9841], ["O", 0.5437, 0.21, 0.5217], ["O", 0.8483, 0.8403, 0.7184], ["Nb", 0.6173, 0.987, 0.8577], ["O", 0.3411, 0.0311, 0.9591], ["O", 0.0642, 0.9835, 0.8412], ["O", 0.7394, 0.3098, 0.8922], ["Nb", 0.623, 0.523, 0.6705], ["O", 0.7835, 0.6233, 0.6088], ["Nb", 0.442, 0.4409, 0.7558], ["O", 0.7951, 0.8333, 0.6458], ["O", 0.7202, 0.3542, 0.419], ["O", 0.8022, 0.4695, 0.9556], ["O", 0.2666, 0.5267, 0.9492], ["O", 0.353, 0.8429, 0.3984], ["O", 0.4845, 0.6624, 0.6772], ["O", 0.7137, 0.9698, 0.9481], ["O", 0.2812, 0.3501, 0.6199], ["O", 0.9357, 0.9178, 0.4055], ["O", 0.1311, 0.8534, 0.4512], ["O", 0.6278, 0.6289, 0.9795], ["Si", 0.8344, 0.8919, 0.9356], ["Nb", 0.135, 0.5749, 0.9233], ["O", 0.3623, 0.4638, 0.8018], ["O", 0.157, 0.5694, 0.7816], ["O", 0.1136, 0.1185, 0.9787], ["Si", 0.5468, 0.9038, 0.7331], ["O", 0.9261, 0.4786, 0.4148], ["Nb", 0.1162, 0.3522, 0.6352], ["O", 0.8234, 0.1842, 0.5921], ["O", 0.9603, 0.9432, 0.6005], ["O", 0.5037, 0.0186, 0.4297], ["O", 0.1163, 0.1283, 0.397], ["O", 0.5682, 0.5457, 0.776], ["O", 0.7928, 0.7843, 0.9051], ["Nb", 0.8935, 0.7797, 0.6054], ["O", 0.099, 0.817, 0.7565], ["O", 0.0911, 0.1983, 0.6041], ["Nb", 0.3522, 0.7291, 0.6962], ["O", 0.892, 0.8512, 0.9736], ["O", 0.4697, 0.2702, 0.4547], ["O", 0.486, 0.8332, 0.964], ["O", 0.0943, 0.254, 0.6776], ["Nb", 0.4452, 0.3642, 0.6], ["O", 0.5606, 0.0383, 0.7503], ["Si", 0.2232, 0.561, 0.7422], ["O", 0.6536, 0.3095, 0.8139], ["Si", 0.7485, 0.8025, 0.6874], ["O", 0.7171, 0.6071, 0.8306], ["O", 0.3184, 0.416, 0.4764], ["O", 0.0184, 0.6792, 0.8859], ["O", 0.9863, 0.2241, 0.8893], ["O", 0.7452, 0.4274, 0.6495], ["O", 0.722, 0.6555, 0.6893], ["Nb", 0.6862, 0.4224, 0.8555], ["O", 0.4693, 0.4881, 0.4213], ["O", 0.8835, 0.8963, 0.4837], ["O", 0.513, 0.9984, 0.8972], ["O", 0.7712, 0.0534, 0.8607], ["O", 0.724, 0.0278, 0.5394], ["O", 0.3592, 0.6341, 0.7442], ["Nb", 0.0551, 0.8491, 0.8087], ["O", 0.2808, 0.4267, 0.7325], ["Nb", 0.8643, 0.677, 0.8701], ["Si", 0.1192, 0.6716, 0.6589], ["O", 0.1033, 0.6712, 0.4], ["O", 0.5456, 0.4664, 0.8708], ["O", 0.0341, 0.6959, 0.6194], ["O", 0.5169, 0.4885, 0.6292], ["O", 0.2906, 0.3305, 0.4072], ["O", 0.9262, 0.1756, 0.8184], ["O", 0.5247, 0.2227, 0.599], ["O", 0.7575, 0.1839, 0.7583], ["O", 0.8405, 0.5096, 0.879], ["Nb", 0.8327, 0.0454, 0.5012], ["O", 0.0702, 0.6729, 0.959], ["O", 0.739, 0.1007, 0.4604], ["O", 0.6613, 0.5902, 0.3914], ["O", 0.8299, 0.6991, 0.4208], ["O", 0.1935, 0.765, 0.8239], ["O", 0.7923, 0.2419, 0.5174], ["Nb", 0.9211, 0.1426, 0.7702], ["O", 0.5851, 0.8016, 0.7643], ["O", 0.2751, 0.2055, 0.5239], ["O", 0.5506, 0.4434, 0.7092], ["O", 0.9776, 0.0924, 0.5315], ["O", 0.1781, 0.6352, 0.7063], ["O", 0.4183, 0.4119, 0.5521], ["Nb", 0.6007, 0.1811, 0.7813], ["Nb", 0.0137, 0.8991, 0.7187], ["Nb", 0.6816, 0.2119, 0.5518], ["O", 0.9337, 0.0773, 0.7087], ["Nb", 0.8648, 0.6358, 0.5157], ["O", 0.6831, 0.3815, 0.5737], ["Si", 0.0676, 0.1476, 0.7075], ["Nb", 0.594, 0.1532, 0.4351]]}, "definitions": "The barrier for holes is the channel's valence edge less the insulator's, and that for electrons is the insulator's conduction edge less the channel's. By our own rule, the glass's valence edge passes over one filled level for every 20 anions, which in oxides usually puts it 0.2 to 0.7 eV under the highest, and with nitrogen can put it further. Its conduction edge passes over up to as many empty levels that are spread over fewer than ten atoms.", "run_times": ["r²SCAN and HSE06 on the channel's crystal in our DFT code (8 atoms): 15 s on 16 vCPUs (AMD EPYC).", "melt, quench and vibrations of the glass with PET-MAD, 6 runs (102 atoms): 1,927 to 2,257 s each on 4 vCPUs (AMD EPYC).", "r²SCAN relaxation of the glass in our DFT code, 6 runs (102 atoms): 293 to 1,144 s each on 16 vCPUs (AMD EPYC, Intel Xeon).", "levels of the glass in our DFT code, once with HSE06 and twice with dielectric-dependent PBE0, 6 runs (102 atoms): 356 to 1,213 s each on 16 vCPUs (AMD EPYC, Intel Xeon).", "melt and quench of the insulator on the channel with PET-MAD, 10 runs (219 atoms): 562 to 2,182 s each on 16 vCPUs (AMD EPYC, Intel Xeon).", "r²SCAN relaxation of the stack in our DFT code, 10 runs (219 atoms): 243 to 984 s each on 16 vCPUs (AMD EPYC, Intel Xeon)."]}